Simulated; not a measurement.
{"formula": "Ca3MnFe2O8", "space_group": "P2_1", "property": "surface energy and band edges", "of": {"face": "(1 0 0)", "termination": "half a plane of O, with O at 0.10 Å beneath it as cut"}, "method": {"name": "r²SCAN+U (U = 1.7 eV on Mn and 2.5 eV on Fe) on a slab, with HSE06 for the band edges that are marked so", "program": "dft", "known_error": "Magnets with a gap are untested, and on ten faces of other crystals ionisation energies were on average 0.8 eV too low in r²SCAN and 0.4 eV off in HSE06, and up to 1.7 and 1.1 too low. No slab in those tests had a U."}, "notes": ["The slab was started in the crystal's magnetic order, and no other was tried at the face.", "The band edges are the crystal's own, and leave out the face's states in the gap.", "The moments are sizes, for each element's outermost atoms, however deep those lie. Each is within a sphere whose radius is about 0.4 of its atom's shortest bond, so a change in that bond at the face changes the value by that alone.", "The cut leaves half of one plane on each side, and a face that ends in a whole plane can have very different values.", "The cut breaks 20.2 Ca–O (2.29 to 2.69 Å), 3.4 Fe–O (2.03 Å) and 3.4 Mn–O (1.92 Å) bonds per nm², for the two new faces together.", "With a U, the d or f electrons at a face may have several states, and no other was sought.", "The slab is bare and stoichiometric. A learned potential (PET-OMat) chose its cut and starting positions, from which r²SCAN+U relaxed it, with its middle held. A reconstruction may have been missed.", "The remaining notes are on the crystal's structure and ground state.", "In our tests on oxides, the gap in r²SCAN with a U missed measured ones by 0.5 eV on average, and was about as often too wide as too narrow.", "r²SCAN+U can choose the wrong magnetic order, or give one to a crystal that really has none."], "caution": "Some of these results are doubtful; see the notes after them.", "structure": {"cell": {"a": 5.489, "b": 5.374, "c": 11.067, "beta": 90.14}, "sites": [["Ca", "2a", 0.2247, -0.0018, 0.1914], ["Ca", "2a", 0.2244, 0, 0.8079], ["Ca", "2a", 0.2355, 0.0407, 0.5001], ["Mn", "2a", 0.2595, 0.5189, 0.6691], ["Fe", "2a", 0.2594, 0.5187, 0.3328], ["Fe", "2a", 0.3166, 0.4618, 0.9985], ["O", "2a", 0.0031, 0.7857, 0.3516], ["O", "2a", 0.0208, 0.7766, 0.6473], ["O", "2a", 0.1792, 0.5439, 0.1452], ["O", "2a", 0.1818, 0.5413, 0.8486], ["O", "2a", 0.329, 0.5089, 0.5053], ["O", "2a", 0.3688, 0.1107, 0.0002], ["O", "2a", 0.4797, 0.2594, 0.6999], ["O", "2a", 0.4882, 0.2487, 0.301]], "relaxed_in": "r²SCAN+U (U = 1.7 eV on Mn and 2.5 eV on Fe)", "starting_structure": "a guess, made by putting other elements into another crystal's structure, and relaxing or resizing it with learned potentials", "slab": {"atoms": 112, "thickness_A": 22.0, "surface_cell": {"a": 5.37, "b": 11.07, "gamma": 90.0}}}, "values": {"surface_energy_J_per_m2": 1.31, "ionisation_energy_eV": 6.14, "electron_affinity_eV": 4.08, "ionisation_energy_hse06_eV": 6.76, "electron_affinity_hse06_eV": 3.71, "gap_at_face_eV": 1.12, "filled_surface_states_above_valence_top_eV": 0.56, "empty_surface_states_below_conduction_bottom_eV": 0.38, "tensile_surface_stress_averaged_over_directions_N_per_m": 0.6, "outer_atoms_move_out_from_slab_middle_A": {"O": -0.33}, "moment_within_spheres_of_topmost_atoms_μB": {"Fe": 3.67, "Mn": 2.42}, "their_moment_within_spheres_in_the_crystal_μB": {"Fe": 3.87, "Mn": 2.6}}, "ground_state": {"method": "r²SCAN+U", "program": "dft", "energy_above_hull_meV_per_atom": 0, "magnetic_order": "antiferromagnetic"}, "notes_on_the_results": {"notes": ["The surface stress isn't converged with thickness: a thinner slab gives 0.3 N/m.", "Another cut of this face gives 1.42 J/m²."]}, "run_times": {"this_property": ["The learned potential PET-OMat, first guess at the structure, which DFT may not use (56 atoms): 13 s on 4 vCPUs (Intel Xeon).", "The learned potential PET-OMat, screening and relaxations of candidate slabs, 5 runs: from 10 s (at most 96 atoms) to 9.1 min (at most 200 atoms, 10 faces) on 16 vCPUs, summing to 15 min.", "r²SCAN+U single point, 20 runs (spin-polarised): from 32 s (56 atoms, 6 k-points, cell with vacuum) to 12 min (112 atoms, 9 k-points, cell with vacuum) on 16 vCPUs, summing to 72 min.", "r²SCAN+U single point, 4 runs (spin-polarised, cell with vacuum): from 7.2 min (112 atoms, 55 k-points) to 36 min (168 atoms, 25 k-points) on 32 vCPUs, summing to 73 min.", "r²SCAN+U relaxation in a fixed cell, 9 runs (spin-polarised, cell with vacuum): from 36 s (56 atoms, 6 k-points, 6 steps) to 13 min (168 atoms, 6 k-points, 8 steps) on 16 vCPUs, summing to 40 min.", "r²SCAN+U single point with band energies (112 atoms, 55 k-points, bands at 22 k-points, spin-polarised, cell with vacuum): 12 min on 32 vCPUs (AMD EPYC).", "r²SCAN+U single point with band energies, 4 runs (spin-polarised): from 26 s (56 atoms, 12 k-points, bands at 1 k-point) to 17 min (112 atoms, 8 k-points, bands at 18 k-points, cell with vacuum) on 16 vCPUs, summing to 42 min.", "HSE06 single point with band energies (56 atoms, 12 k-points, bands at 2 k-points, spin-polarised): 3.3 min on 32 vCPUs (AMD EPYC).", "HSE06 single point, 3 runs (56 atoms, spin-polarised, cell with vacuum): from 4.5 min (6 k-points) to 6.0 min (8 k-points) on 16 vCPUs, summing to 15 min.", "HSE06 single point (112 atoms, 4 k-points, spin-polarised, cell with vacuum): 14 min on 32 vCPUs (Intel Xeon).", "Together these used 103 vCPU-hours.", "These runs were for 5 cuts of its faces together."]}}